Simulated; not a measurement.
{"formula": "C6H18Cl2N18O4Zn", "space_group": "P3", "property": "Bader charges", "method": {"name": "r²SCAN+rVV10, with Bader's analysis of the density", "program": "our DFT code", "known_error": "In our tests on over 100 crystals, our DFT code's and VASP's mean charges of an element differed by 0.01 e in the median, and by about 0.3 e at most, in perchlorates, where our DFT code's match a calculation with all the electrons."}, "notes": ["Sites are numbered by element in the order of the structure's list, and are given only where an element's atoms differ by 0.05 e or more.", "A Bader charge is not an oxidation state: in a salt it's usually smaller, and in an alloy it also counts how the atoms share the space.", "Our own script averages the atoms' charges, and gives any maximum of the density on a bond between two like atoms of a non-metal or metalloid to those atoms.", "The remaining notes are on the crystal's structure and ground state.", "In a crystal of molecules, the gap in r²SCAN+rVV10 was typically 35 to 45% narrower than by G₀W₀ in our tests."], "values": {"mean_charges_e": {"Zn": 1.3, "C": 1.36, "O": -1.06, "N": -0.83, "H": 0.4, "Cl": 1.28}, "charges_of_unlike_sites_e": {"C1": 1.06, "C2": 1.65, "N1": -0.87, "N2": -0.81, "N3": -0.76, "N4": -0.89, "N5": -0.97, "N6": -0.69, "H1": 0.43, "H2": 0.19, "H3": 0.44, "H4": 0.44, "H5": 0.48, "H6": 0.43, "Cl1": 3.31, "Cl2": -0.76}, "mean_basin_volumes_Å3": {"Zn": 9.5, "C": 6.4, "O": 15.9, "N": 12.9, "H": 3.7, "Cl": 19.2}}, "structure": {"cell": {"a": 9.204, "c": 6.124}, "sites": [["Zn", "1a", 0, 0, 0], ["C", "3d", 0.0643, 0.4025, 0.6109], ["C", "3d", 0.3198, 0.0245, 0.9329], ["O", "1b", "1/3", "2/3", 0.8927], ["O", "3d", 0.1883, 0.6736, 0.2083], ["N", "3d", 0.0401, 0.2121, 0.8372], ["N", "3d", 0.096, 0.2801, 0.6304], ["N", "3d", 0.2311, 0.125, 0.2192], ["N", "3d", 0.352, 0.0861, 0.1378], ["N", "3d", 0.4288, 0.0131, 0.795], ["N", "3d", 0.4745, 0.402, 0.8386], ["H", "3d", 0.0278, 0.6443, 0.836], ["H", "3d", 0.0926, 0.4843, 0.4718], ["H", "3d", 0.204, 0.0823, 0.376], ["H", "3d", 0.2802, 0.2521, 0.22], ["H", "3d", 0.4735, 0.165, 0.183], ["H", "3d", 0.488, 0.3374, 0.7118], ["Cl", "1b", "1/3", "2/3", 0.129], ["Cl", "1c", "2/3", "1/3", 0.4294]], "relaxed_in": "r²SCAN+rVV10", "starting_structure": "a measured one from the Crystallography Open Database"}, "ground_state": {"method": "r²SCAN+rVV10", "program": "our DFT code", "energy_above_hull_meV_per_atom": 434, "magnetic_order": "none"}, "notes_on_the_results": {"notes": ["The remaining notes are on the crystal's structure and ground state.", "Its volume ends 6% smaller than in the measured structure from which it began. The calculation leaves out thermal and zero-point expansion."]}, "run_times": {"this_property": ["Our DFT code, r²SCAN+rVV10 single point with Bader charges (49 atoms, 96 k-points): 28 s on 16 vCPUs (AMD EPYC)."]}}